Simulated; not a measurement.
{"formula": "C18H8F16I2N4", "space_group": "P-1", "property": "Bader charges", "method": {"name": "r²SCAN+rVV10, with Bader's analysis of the density", "program": "our DFT code", "known_error": "In our tests on over 100 crystals, our DFT code's and VASP's mean charges of an element differed by 0.01 e in the median, and by about 0.3 e at most, in perchlorates, where our DFT code's match a calculation with all the electrons."}, "notes": ["Sites are numbered by element in the order of the structure's list, and are given only where an element's atoms differ by 0.05 e or more.", "A Bader charge is not an oxidation state: in a salt it's usually smaller, and in an alloy it also counts how the atoms share the space.", "Our own script averages the atoms' charges, and gives any maximum of the density on a bond between two like atoms of a non-metal or metalloid to those atoms.", "The values leave out spin–orbit coupling."], "caution": "The crystal's structure or ground state is in some doubt; see the notes after the results.", "structure": {"cell": {"a": 5.023, "b": 8.413, "c": 13.517, "alpha": 81.77, "beta": 86.5, "gamma": 87.98}, "sites": [["C", "2i", -0.003, 0.3625, 0.3266], ["C", "2i", 0.1056, 0.8051, 0.5273], ["C", "2i", 0.0942, 0.2565, 0.5213], ["C", "2i", 0.1984, 0.4335, 0.3688], ["C", "2i", 0.2479, 0.3786, 0.4686], ["C", "2i", 0.3409, 0.9124, 0.1885], ["C", "2i", 0.3878, 0.6852, 0.0741], ["C", "2i", 0.4278, 0.4471, 0.9672], ["C", "2i", 0.471, 0.2098, 0.8591], ["H", "2i", 0.0463, 0.6013, 0.7511], ["H", "2i", 0.1304, 0.2129, 0.5987], ["H", "2i", 0.2329, 0.8985, 0.4883], ["H", "2i", 0.3157, 0.5276, 0.3261], ["N", "2i", 0.1526, 0.7541, 0.6229], ["N", "2i", 0.4453, 0.4382, 0.5226], ["I", "2i", 0.4409, 0.9358, 0.7273], ["F", "2i", 0.1578, 0.8286, 0.2507], ["F", "2i", 0.1826, 0.6115, 0.1296], ["F", "2i", 0.2113, 1.0049, 0.1164], ["F", "2i", 0.2242, 0.3738, 0.023], ["F", "2i", 0.2768, 0.1295, 0.9157], ["F", "2i", 0.2918, 0.7829, 0.9963], ["F", "2i", 0.3612, 0.3081, 0.7834], ["F", "2i", 0.3314, 0.545, 0.8891]], "relaxed_in": "r²SCAN+rVV10", "starting_structure": "a measured one from the Crystallography Open Database"}, "values": {"mean_charges_e": {"C": 0.72, "H": 0.1, "N": -0.89, "I": 0.23, "F": -0.66}, "charges_of_unlike_sites_e": {"C1": 0.56, "C2": 0.56, "C3": -0.02, "C4": -0.01, "C5": 0.36, "C6": 1.12, "C7": 1.29, "C8": 1.3, "C9": 1.29, "N1": -1.3, "N2": -0.47}, "mean_basin_volumes_Å3": {"C": 7.6, "H": 6.4, "N": 14.2, "I": 44.0, "F": 14.1}}, "ground_state": {"method": "r²SCAN+rVV10", "program": "our DFT code", "energy_above_hull_meV_per_atom": 315, "magnetic_order": "none"}, "notes_on_the_results": {"notes": ["The remaining notes are on the crystal's structure and ground state.", "Its volume ends 6% smaller than in the measured structure from which it began. The calculation leaves out thermal and zero-point expansion.", "In our tests on crystals of molecules, so narrow a gap in r²SCAN+rVV10 was typically 25 to 40% narrower than HSE06's, which may itself be too narrow."]}, "run_times": {"this_property": ["Our DFT code, r²SCAN+rVV10 single point with Bader charges (48 atoms, 96 k-points): 45 s on 16 vCPUs (AMD EPYC)."]}}